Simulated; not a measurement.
{"property": "binding energies and charge levels of a defect pair", "host": "wurtzite GaN", "formula": "GaN", "space_group": "P6_3mc", "defect": "Mg on a site of Ga next to an interstitial H", "symbol": "Mg_Ga–H_i", "method": "The defects' values and the gaps are calculated by DFT, and not measured. The main ones are the hybrid HSE06's, with r²SCAN's beside them where those were obtained. The program is the DFT code, a plane-wave PAW code, at 420 eV, with one mean-value k-point in each supercell. In every functional the cell is held at r²SCAN's lattice, and the host's sites and the distances between them are r²SCAN's. At each charge r²SCAN relaxed many starts in the small cell (sites, bonds made or broken, spins and random moves), and the best of those in the main cell. HSE06 then relaxed the best few at the charges that might be stable, with further starts where a carrier might settle on one atom. Charged cells have Kumagai and Oba's correction (Phys. Rev. B 89, 195205), by our own code, with the static permittivity. Band edges are the perfect crystal's in the same functional, a hybrid's from a coarse mesh plus r²SCAN's change to a fine one, and they aren't shifted to the measured gap. As a check of the size, r²SCAN's lowest structures were relaxed again in the large cell. There is no spin–orbit coupling, dispersion term or vibrational energy. Each run's spin is collinear and fixed. Open shells with no net spin were tried only on dangling bonds in a covalent crystal, or where some moments had turned over by themselves. Holes on separate anions were mostly tried only with parallel spins, so their net spin is undecided.", "known_error": "Against 60 measured levels of pairs, most of them in Si and none a deep one in an oxide, this method's HSE06 missed by 0.09 eV on average and by at most 0.42, so close levels or spins may be in the wrong order, and 14 of the 60 came out metastable or at or beyond a band's edge. Against 18 measured binding energies HSE06 missed by 0.21 eV on average and by at most 0.74, nearly always binding too strongly. Other functionals' values weren't checked against measurements. Levels in wide-gap oxides and nitrides are probably less sure, since they move with the share of exact exchange. The large cell moved about 95% of r²SCAN's levels and bindings by 0.09 eV or less, though it tends to move a layered host's further. Searching 61 defects again, with three times the random moves, found a lower state in HSE06 for 5 of them, by 0.2 to 0.5 eV, and at 7 of 183 stable charges.", "definitions": "The two parts are nearest neighbours of their kinds of site, and an interstitial lies beside its partner or on an atom beside it. A binding energy is the separate parts' energy less the pair's, so it's positive where they attract. At a fixed charge the parts share it in the cheapest way that their counted states allow, which may leave a hole (h⁺) or an electron (e⁻) to the crystal. At a given Fermi level each has its own stable charge, and electrons come and go at that level. A neutral defect is the lowest of its neutral state and its charged ones with their carriers given to the crystal, at the band's edge or self-trapped. Each charge has the lowest sites, shape and spin that were found for it, so a level may join states on unlike sites. Levels are thermodynamic. Stable charges, structures and unlabelled values are HSE06's. A level at or just beyond an edge is of a localised state, and may lie inside the real gap, above all where HSE06's is too narrow. Another functional's values are for the same charges, from its own valence band, and may lie outside its own gap. They're left out where no such state was obtained in it, or its lowest isn't counted. A state isn't counted if a carrier has over 30% of its weight spread on the far half of the atoms, so shallow, hydrogen-like levels are missing, and such a donor or acceptor shows as charged across the gap. Nor is one in which the host breaks down at an extreme charge, by joining its anions with more holes than the parts bring or by further atoms leaving their sites, though most that have a milder charge's shape do count, as do most pairs with v_O at +2. Such states weren't searched in full. A state's energy is its cell's less the perfect cell's, with its electrons exchanged at the valence band's top and no reservoir for its atoms. Its nearest atoms are in Å from its middle. An atom's moment is the spin in its share of the cell, which can be a neighbour's dangling bond's. A small v is a vacancy.", "notes_with_values_in_HSE06_unless_they_name_another_method": [], "band_gap_eV": {"HSE06": 3.2, "r2SCAN": 2.35}, "binding_energies": {"at_fixed_charge": [{"reaction": "Mg_Ga(-1) + H_i(+1) → Mg_Ga–H_i(0)", "binding_eV": {"HSE06": 1.02, "r2SCAN": 1.02, "r2SCAN_in_the_large_cell": 1.02}}], "by_fermi_level_in_HSE06": [{"fermi_level": "the valence band's top", "reaction": "Mg_Ga(0) + H_i(+1) + e⁻ → Mg_Ga–H_i(0)", "binding_eV": {"HSE06": 0.89}}, {"fermi_level": "mid-gap", "reaction": "Mg_Ga(-1) + H_i(+1) → Mg_Ga–H_i(0)", "binding_eV": {"HSE06": 1.02}}, {"fermi_level": "the conduction band's bottom", "reaction": "Mg_Ga(-1) + H_i(-1) → Mg_Ga–H_i(0) + 2 e⁻", "binding_eV": {"HSE06": 0.29}}], "between_neutral_defects_in_HSE06": {"binding_eV": {"HSE06": 4.09}, "with_their_carriers_in_the_crystal": ["H_i(+1)"]}}, "stable_charges_in_HSE06": [0], "charge_transition_levels": [], "parts_alone": {"Mg_Ga": {"stable_charges_in_HSE06": [0, -1], "charge_transition_levels": [{"transition": "(0/-1)", "above_valence_band_eV": {"HSE06": 0.13}, "below_conduction_band_in_HSE06_eV": 3.07}]}, "H_i": {"stable_charges_in_HSE06": [1, -1], "charge_transition_levels": [{"transition": "(+1/-1)", "above_valence_band_eV": {"HSE06": 2.83, "r2SCAN": 2.22, "r2SCAN_in_the_large_cell": 2.22}, "below_conduction_band_in_HSE06_eV": 0.37}], "levels_of_metastable_charges_between": [{"transition": "(0/-1)", "above_valence_band_eV": {"HSE06": 2.01, "r2SCAN": 1.48}, "below_conduction_band_in_HSE06_eV": 1.18}]}}, "states": [{"method": "HSE06", "charge": 0, "stable_for_fermi_levels_eV": [0.0, 3.2], "net_spin_μB": 0, "structure": "One H lies between the sites, with 1 N at 1.02 Å. One Mg lies on a 4-fold site of Ga, with 4 N at 2.02 to 2.17 Å. Those two atoms are 3.20 Å apart.", "energy_eV": {"HSE06": 1843.881}, "of_which_Kumagai_Oba_correction_eV": 0, "nearest_atoms": ["H -1.31 -0.76 -0.51", "Mg 1.31 0.76 0.51", "N -0.47 -0.27 -0.19", "N 1.32 2.68 -0.13", "N 2.98 -0.20 -0.13", "N 1.32 0.76 2.54", "Ga -1.93 0.87 0.61", "Ga -0.21 -2.11 0.61", "Ga -0.22 -0.12 -2.20", "N -3.44 -0.14 -0.09", "N -1.84 -2.91 -0.09", "Ga -3.44 -1.99 0.56", "Ga -3.44 -0.14 -2.06", "Ga -1.84 -2.91 -2.06"], "next_state_found": {"method": "HSE06", "higher_by_eV": {"HSE06": 0.03}, "net_spin_μB": 0, "structure": "One Mg lies 0.76 Å from a 4-fold site of Ga, with 1 H at 1.95 Å, 4 N at 1.97 to 2.37 Å and 3 Ga at 2.70 Å. One H lies between the sites, with 1 N at 1.00 Å. Those two atoms are 1.95 Å apart."}}, {"method": "HSE06", "charge": -1, "stable_for_fermi_levels_eV": null, "net_spin_μB": 1, "structure": "One Mg lies on a 4-fold site of Ga, with 1 H at 1.98 Å and 4 N at 2.03 to 2.08 Å. One H lies between the sites, with 1 Mg at 1.98 Å, 4 Ga at 2.08 to 2.48 Å and 5 N at 2.10 to 2.44 Å. Those two atoms are 1.98 Å apart. Its largest moments, in μB, are 0.57 on H.", "energy_eV": {"HSE06": 1848.456}, "of_which_Kumagai_Oba_correction_eV": 0.188}, {"method": "HSE06", "charge": -2, "stable_for_fermi_levels_eV": null, "net_spin_μB": 0, "structure": "One Mg lies on a 4-fold site of Ga, with 4 N at 2.04 to 2.06 Å and 1 H at 2.60 Å. One H lies between the sites, with 3 Ga at 1.82 to 1.85 Å. Those two atoms are 2.60 Å apart.", "energy_eV": {"HSE06": 1850.913}, "of_which_Kumagai_Oba_correction_eV": 0.693}], "search": {"charges_tried": [-2, -1, 0, 1, 2], "r2SCAN_relaxations_in_the_small_cell": 293, "r2SCAN_relaxations_in_the_main_cell": 19, "HSE06_relaxations": 9}, "host_crystal": {"lattice": "relaxed in r²SCAN", "primitive_cell_Å": ["3.1830 0.0000 0.0000", "-1.5915 2.7566 0.0000", "0.0000 0.0000 5.1833"], "atoms_Å": ["Ga 0.0000 1.8377 0.0001", "Ga 1.5915 0.9189 2.5917", "N 0.0000 1.8377 1.9530", "N 1.5915 0.9189 4.5447"], "static_permittivity_in_r2SCAN_xx_yy_zz": [9.6, 9.6, 10.6], "supercells": {"small": {"atoms": 72, "nearest_image_Å": 9.9}, "main": {"atoms": 156, "nearest_image_Å": 12.6, "matrix": [[3, -1, 1], [-2, -3, 2], [1, -2, -2]], "k_point": [0.23, 0.27, 0.25]}, "large": {"atoms": 312, "nearest_image_Å": 16.4}}}, "run_times": ["search of many r²SCAN relaxations, four at a time, in the small cell, 9 runs (72 to 73 atoms): 765 to 1,285 s each on 16 vCPUs (AMD EPYC).", "r²SCAN relaxation, in the main cell, 20 runs: 49 to 172 s each on 8 vCPUs (AMD EPYC).", "HSE06 band edges, in the primitive cell (4 atoms): 11 s on 32 vCPUs (AMD EPYC).", "r²SCAN band edges, in the primitive cell, 2 runs (4 atoms): 6 to 9 s each on 32 vCPUs (AMD EPYC).", "HSE06 relaxation, in the main cell, 10 runs: 6 to 21 s each on one H100.", "r²SCAN relaxation, in the large cell: 58 s on 32 vCPUs (AMD EPYC).", "r²SCAN relaxation, in the large cell: 6 s on one H100."]}